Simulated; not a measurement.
{"formula": "TlCoScCl6", "space_group": "C2", "property": "band gap", "method": {"name": "HSE06, without phonons or spin–orbit coupling, but for the values that name the coupling", "program": "dft", "known_error": "In our tests on 44 magnetic insulators of 3d metals, HSE06 missed the measured gap, mostly an edge of absorption, by 0.7 eV on average, and was usually too wide."}, "notes": ["Whether the gap is direct is judged in the zone of the magnetic cell, which is twice as large as the crystal's primitive cell and folds its bands.", "Excitations within a partly filled d shell can absorb light far below this gap.", "That is with the moments along c, and is only an estimate, since a magnet's band edges may be other states in the two methods.", "The remaining notes are on the crystal's structure and ground state.", "The crystal's structure is within 0.1 Å of space group P312.", "r²SCAN+U+rVV10 can choose the wrong magnetic order, or give one to a crystal that really has none.", "With a U, an order of the d orbitals can distort a crystal far more than it really does."], "caution": "The crystal's structure or ground state is in some doubt; see the notes after the results.", "values": {"band_gap_eV": 3.92, "gap_type": "direct", "least_direct_gap_eV": 3.92, "band_gap_with_spin_orbit_eV": 3.9, "sizes_of_the_largest_moments_within_atomic_spheres_μB": {"Co": 2.69}}, "structure": {"cell": {"a": 6.399, "b": 11.118, "c": 6.928, "beta": 90.18}, "sites": [["Tl", "2a", 0, 0, 0], ["Co", "2b", 0, 0.6665, 0.5], ["Sc", "2b", 0, 0.3336, 0.5], ["Cl", "4c", 0.1225, 0.502, 0.7077], ["Cl", "4c", 0.1819, 0.8132, 0.7036], ["Cl", "4c", 0.1892, 0.1849, 0.7051]], "relaxed_in": "r²SCAN+U+rVV10 (U = 2.3 eV on Co)", "starting_structure": "a calculated one from the Alexandria database"}, "ground_state": {"method": "r²SCAN+U+rVV10", "program": "dft", "energy_above_hull_meV_per_atom": 29, "band_gap_eV": 3.0, "band_gap_with_spin_orbit_eV": 2.98, "magnetic_order": "antiferromagnetic", "kind_of_order_is_decided_in_this_method": false}, "notes_on_the_results": {"notes": ["The gap with spin–orbit coupling is HSE06's, less the 0.02 eV that the coupling takes from the gap in r²SCAN+U+rVV10 on this structure.", "The remaining notes are on the crystal's structure and ground state.", "The crystal's relaxation began in space group P312 with 9 atoms in the primitive cell, and didn't keep that symmetry.", "The magnetic order is undecided, since the lowest states are too close to rank with confidence.", "The gap depends on the order: in r²SCAN+U+rVV10 and on the same k-points, another state, with a net moment of 3.0 μB per formula unit, has a gap that is 0.22 eV narrower."]}, "run_times": {"this_property": ["HSE06 single point with band energies (18 atoms, 12 k-points, bands at 4 k-points, spin-polarised): 2.0 min on 16 vCPUs (Intel Xeon)."]}}